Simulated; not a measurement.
{"formula": "MgV4AlC2", "space_group": "P-6m2", "property": "Bader charges", "method": {"name": "r²SCAN, with Bader's analysis of the density", "program": "our DFT code", "known_error": "In our tests on over 100 crystals, our DFT code's and VASP's mean charges of an element differed by 0.01 e in the median, and by about 0.3 e at most, in perchlorates, where our DFT code's match a calculation with all the electrons."}, "notes": ["Sites are numbered by element in the order of the structure's list, and are given only where an element's atoms differ by 0.05 e or more.", "A Bader charge is not an oxidation state: in a salt it's usually smaller, and in an alloy it also counts how the atoms share the space.", "Our own script averages the atoms' charges, and gives any maximum of the density on a bond between two like atoms of a non-metal or metalloid to those atoms.", "Electrons between the atoms, as in an electride, count as an atom's unless the density has a maximum there."], "caution": "Some of these results are doubtful; see the notes after them.", "structure": {"cell": {"a": 2.918, "c": 13.565}, "sites": [["Mg", "1a", 0, 0, 0], ["V", "2g", 0, 0, 0.3412], ["V", "2h", "1/3", "2/3", 0.1798], ["Al", "1d", "1/3", "2/3", 0.5], ["C", "2i", "2/3", "1/3", 0.2583]], "relaxed_in": "r²SCAN", "starting_structure": "a calculated one from the Open Quantum Materials Database"}, "values": {"mean_charges_e": {"Mg": null, "V": 0.69, "Al": -0.35, "C": -1.84}, "charges_of_unlike_sites_e": {"V1": 1.06, "V2": 0.33}, "mean_basin_volumes_Å3": {"Mg": 7.0, "V": 13.3, "Al": 17.2, "C": 10.8}, "electrons_outside_the_atoms_per_formula_unit": null}, "ground_state": {"method": "r²SCAN", "program": "our DFT code", "energy_above_hull_meV_per_atom": 70, "magnetic_order": "none"}, "notes_on_the_results": {"notes": ["The density has maxima away from the nuclei, whose 0.12 electrons per formula unit belong to no atom.", "Some are so faint that a small change of the density could remove them. Mg has +1.39 e with them and about +1.26 without, so its charge is not settled."]}, "run_times": {"this_property": ["Our DFT code, r²SCAN single point with Bader charges (8 atoms, 1,156 k-points): 24 s on 4 vCPUs (AMD EPYC)."]}}